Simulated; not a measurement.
{"formula": "Nb4InC2Bi", "space_group": "P-6m2", "property": "optical response and colour of a metal", "method": {"name": "r²SCAN", "program": "dft", "known_error": "In our tests on 21 metals, its reflectance near 633 nm missed the measured one by 4 percentage points in the median, but by 19 to 28 in copper, TiN and AuAl₂, and in an earlier test by 38 in VN."}, "notes": ["The spectrum is that of independent particles, without local fields or spin–orbit coupling. The free electrons' damping isn't calculated, but taken as 0.1 eV. The transitions between bands are smeared by 0.1 eV, and their lifetimes, which would smooth peaks and dips, are left out.", "A reflectance is a flat surface's at normal incidence, and the colour is that of its mirror reflection in daylight. They and ε are means over polarisations. The film is free-standing and has that mean ε, and the sunlight is AM1.5G. The sphere is far smaller than the wavelength, and a value for a range is a mean over photon energy. The dip is the lowest clear local minimum from 390 to 750 nm, and its place is only rough.", "The lowest plasmon is taken as the first energy at which ε₁ rises through zero with an ε₂ under 2, or under 5 if that zero is sharp. The strongest peak of energy loss can lie far higher. Over 8 eV ε₁ often grazes zero, so the plasmon can be many eV wide, and another zero could have counted. Its energy hasn't been tested against measurement."], "structure": {"cell": {"a": 3.294, "c": 13.887}, "sites": [["Nb", "2g", 0, 0, 0.3321], ["Nb", "2h", "1/3", "2/3", 0.1701], ["In", "1a", 0, 0, 0], ["C", "2i", "2/3", "1/3", 0.2513], ["Bi", "1d", "1/3", "2/3", 0.5]], "relaxed_in": "r²SCAN", "starting_structure": "a calculated one from the Open Quantum Materials Database"}, "values": {"unscreened_plasma_energy_of_free_electrons_eV": 4.25, "least_unscreened_plasma_energy_over_polarisations_eV": 2.53, "polarisation_of_plasmon_and_onset": "across c", "lowest_plasmon_eV": 17.65, "interband_onset_eV": null, "reflectance_percent": {"450 nm": 52, "550 nm": 52, "633 nm": 55, "650 nm": 56}, "permittivity_at_633_nm": {"ε1": -1.0, "ε2": 21}, "dip_in_reflectance": {"wavelength_nm": 420, "reflectance_percent": 49}, "interband_ε2": {"0.5 eV": 47, "0.75 eV": 49, "1 eV": 38, "1.25 eV": 36, "1.5 eV": 28, "2 eV": 20, "3 eV": 17, "5 eV": 12}, "plasmonic_quality_−ε1/ε2_at_633_nm": 0.05, "colour_CIELAB": {"L*": 77, "a*": 1, "b*": 1, "C*": 1}, "sunlight_absorbed_by_an_opaque_piece_percent": 42, "daylight_through_a_10_nm_film_percent": 23, "width_of_hyperbolic_range_eV": 0.0, "absorption_of_a_small_sphere_in_water_um2_per_um3": {"400 to 700 nm": 13, "700 to 1350 nm": 4.8}, "mean_interband_ε2_from_800_to_2500_nm": 40}, "ground_state": {"method": "r²SCAN", "program": "dft", "energy_above_hull_meV_per_atom": 102, "magnetic_order": "none"}, "notes_on_the_results": {"notes": ["The free electrons' plasma energy is 4.25 eV (4.9 across c and 2.5 along c). The plasmon is given for light polarised across c, where the crystal conducts best. That polarisation's ε₁ first rises through zero at 1.59 eV, but with an ε₂ of 19 that is too damped to count as a plasmon. The lowest zero that is sharp, or has little loss, is the plasmon at 17.65 eV.", "Up to 8 eV, the mean ε₂ of the transitions between bands has a local peak of 52 at 0.6 eV. For light polarised across c, the ε₂ of the transitions between bands is already over 1 at 0.3 eV, the lowest energy that is looked at, so no onset is given. A clear window, in which it stays under 1 just above the plasmon, is looked for only where the plasmon lies under 5 eV.", "At 633 nm, by axis, ε is 3.8 + 19i across c and −11 + 26i along c. Depending on the polarisation, it reflects 50% across c and 66% along c, a contrast of 17 points by the unrounded values.", "The absorption of a small sphere of it in water has no strong, clear peak between 0.5 and 5 eV, but rises to 39 μm² per μm³ by 5 eV. The sphere's plasmon needs ε₁ near −3.5 and a small ε₂.", "From 0.3 eV, the lowest energy that is looked at, to 1.58 eV, ε₁ is negative for one polarisation and positive for another, and that is the widest of several such stretches. But to count as hyperbolic it has to be larger in size than ε₂ in both, and no such range is 0.05 eV wide. Within that stretch it comes nearest at 0.42 eV, where ε is −82 + 65i across c and 47 + 72i along c."]}, "run_times": {"this_property": ["r²SCAN single point with independent-particle optics (8 atoms, 676 k-points, 106 bands, k·p interpolation between the k-points): 53 s on 4 vCPUs (AMD EPYC)."]}}